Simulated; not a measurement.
{"film": "amorphous In–Ga–Zn oxide (In:Ga:Zn = 3:1:2)", "defect": "an added H₂ molecule", "series": "H₂ molecules in amorphous In–Ga–Zn oxide (In:Ga:Zn = 3:1:2), from site to site", "method": "Plane-wave PAW DFT in our DFT code, at the one k-point (¼, ¼, ¼) and at the film's own fixed lattice. r²SCAN found the structures, with the middle of a smooth cutoff at 330 eV in the searches and then at 540 eV. HSE06, DD-PBE0 and HISS are single points at those structures, at 510 eV. DD-PBE0 has 1/ε∞ = 0.26 of exact exchange, by the film's calculated ε∞, and HISS is a double range-separated hybrid. An even number of electrons was relaxed without spin, and then tested for a lower magnetic state in r²SCAN, but in the hybrids only at saddles with a narrow gap. \"HSE06, relaxed\" is no single point, but has each structure converged again in HSE06. At each charge DFT relaxed starting structures about the site, and for a full shell that stayed there a learned potential proposed more. The lowest form at the site was taken, which needn't be the lowest in the cell. Where hops were searched, it then settled, step by step, into any lower minimum that it reaches with its electrons kept, either over less than 0.2 eV or, if that minimum is no hop away, by a way no higher than its lowest hop. Values are for the settled form unless they say otherwise. Only intact H₂ was searched, and a split pair may lie lower. Its turning is treated as a harmonic vibration, which is crude in a wide void. A formation energy has the Fermi level at the conduction edge, counts O from ½O₂ and H from ½H₂ at rest, and has Kumagai and Oba's correction for a charge's images. A level (q/q′) is the Fermi level at which those charges tie. Levels are counted from the same method's conduction edge in the perfect cell, with its atoms at rest, so a negative one is in the gap and a positive one in the band. That edge is at Γ, from a 2×2×2 mesh. Electrons that spread over more than a quarter of the atoms are the band's, and give no value. Atoms' shares and charges, lengths and harmonic wavenumbers are r²SCAN's. A free energy adds the ideal gas and three modes for each atom that comes or goes, and no other change in the film's vibrations or edges. To see whether the glass itself had relaxed, each full shell's form was undone, with any missing O put back in the best of up to 25 holes. A form one hop away wasn't, and may include such a gain. It's the end of one of the lowest few hops, and others may end lower. In, Ga and Zn count as bonded to O within 2.65, 2.35 and 2.5 Å, and to H within 2.45, 2.2 and 2.25. A bond to O is broken or made if it passes that by 0.15 Å on both sides. Coordinates are in Å from the O, the vacant site, the H or the middle of two H.", "film's_making": "The film is modelled by 7 cubic, periodic and stoichiometric cells of 168 atoms, with no surface and no hydrogen of their own. A learned potential cooled each from a melt, at 10 K/ps from 1,900 to 700 K, at no pressure. 1 more of this film's cells was dropped for beginning to crystallise. r²SCAN relaxed the cells to zero pressure, though a cube keeps a shear stress of about 1 GPa, and aged them: it put a vacancy (neutral, and +2) or a proton at each O, or a hydride beside each metal atom, relaxed, undid that and relaxed again, and kept any form that was over 0.04 eV lower with no O–O or metal–metal bond. A wider search can still find lower ones. A sputtered or ALD film isn't made so, and its structure may differ.", "known_errors": "At 34 sites r²SCAN's search was repeated with twice the effort and another seed. Of their 60 forms, 49 kept their energy within 0.05 eV. Seven came out lower, by up to 0.4 eV (about 30% of r²SCAN's gap), and four higher, by up to 0.75. Forms in five compositions were relaxed again in cells eight times as large, in r²SCAN at the lower cutoff and with no new search. Some bare vacancies then gave their electrons to the band, and fell by 0.4 to 1.5 eV (30% of r²SCAN's gap or more), so the small cell can hold forms that a film wouldn't. They were all three neutral ones whose filled level lay within 0.3 eV of the conduction edge, three of 13 from there to 0.7, and seven of nine at +1 within 0.6, but none of 13 deeper forms. With electrons kept at the defect, 39 levels moved by 0.05 eV (root mean square; 4% of that gap), and 81 formation energies by 0.06, but 20 others, in which more than five atoms move over 0.5 Å, by 0.18 (15%). At the same structures, 16 r²SCAN levels differed in VASP by 0.04 eV, and 40 formation energies by 0.07 (root mean squares; 3 and 5% of the gap). From each method's conduction edge, 29 levels lay on average 0.57 eV higher in r²SCAN than in the RPA with G₀W₀'s edge, and 0.40 higher in HSE06 (19 and 14% of G₀W₀'s gap). DD-PBE0's and HISS's differed from the RPA's by 2 and 5% of it (root mean squares), though their gaps are 17% wider.", "lab_check": "We found no measured energy of H₂ in such a film, so that is unchecked. In crystalline ZnO, r²SCAN's harmonic H–H stretch was 1.4% under the one that measured lines imply.", "cell": {"atoms": "In36 Ga12 Zn24 O96", "side_Å": 12.87, "film's_density_g/cm³": 6.19}, "site": "cell 2, site 152, an O that was chosen beside its cell's widest void", "cell's_gap_eV": {"r²SCAN": 1.08, "HSE06": 2.16, "DD-PBE0": 2.94, "HISS": 3.06, "HSE06, relaxed": 2.2}, "charges": [{"charge": "0", "starting_structures": "33, of which 7 went to another place or bonding", "hydrogen_is": "H₂", "hydrogen": [{"nearest_O_Å": 2.411, "other_H_Å": 0.747, "Bader_charge_e": 0.0}, {"nearest_O_Å": 2.411, "other_H_Å": 0.747, "Bader_charge_e": -0.02}], "from_the_chosen_site_Å": 2.75, "film's_change": {"furthest_move": "O by 0.33 Å", "bonds_broken": "1 In–O"}, "atoms_within_3.5_Å_xyz": "H -0.13 -0.34 0.09; H 0.13 0.34 -0.09; O -1.09 -0.74 2.27; O 2.24 0.95 -1.08; Zn 0.64 0.02 2.65; In 1.60 -0.72 -2.08; O 1.52 -2.26 -0.51; O -2.43 1.36 -0.21; O -0.35 -0.53 -2.91; O -2.56 -1.56 -0.40; In -2.84 -0.24 1.13; Zn -1.86 -1.29 -2.11; O 1.64 1.63 2.09; O 0.25 3.10 -0.54; Zn -1.49 2.67 -1.30", "H's_wavenumbers_cm⁻¹": [4310, 542, 520, 384, 324, 231], "formation_energy_eV": {"r²SCAN": 0.11, "HSE06": 0.21, "DD-PBE0": 0.2, "HISS": 0.15, "HSE06, relaxed": 0.24}, "a_lower_form_one_hop_away": {"hop": "from H₂ to one H on metal and a hydroxyl", "barrier_in_r²SCAN_eV": 0.47, "formation_energy_eV": {"r²SCAN": -0.42, "HSE06": -0.53, "DD-PBE0": -0.56, "HISS": -0.75, "HSE06, relaxed": -0.49}}, "to_add_for_a_free_energy_eV": {"for its H, against 0.05 bar of H₂": {"100 °C": 0.58, "250 °C": 0.79, "400 °C": 0.99}}}], "note_on_the_runs": "A run of rough relaxations has up to four, with the time of all and the steps of the longest.", "run_times": ["rough r²SCAN relaxations of a search, in our DFT code, 11 runs (168 to 170 atoms): 39 to 638 s each on 8 vCPUs (AMD EPYC).", "relaxations with a learned potential, and not DFT (170 atoms): 6 s on one shared H100.", "r²SCAN relaxation and single point, in our DFT code, 2 runs (168 to 170 atoms): 182 to 233 s each on 8 vCPUs (AMD EPYC).", "single points in HSE06, DD-PBE0, HISS, with the search for lower states, in our DFT code, 2 runs (168 to 170 atoms): 51 to 58 s each on one H200.", "HSE06 relaxation and single point, in our DFT code, 2 runs (168 to 170 atoms): 23 to 33 s each on one H200.", "r²SCAN force constants by finite differences, in our DFT code (170 atoms): 434 s on 8 vCPUs (AMD EPYC).", "the molecule H₂ in each method, in our DFT code (2 atoms): 46 s on one H200.", "single points in r²SCAN, HSE06, DD-PBE0, HISS, with the search for lower states, in our DFT code (168 atoms): 122 s on one H200.", "single points in HSE06, with the search for lower states, in our DFT code (168 atoms): 47 s on one H200."]}